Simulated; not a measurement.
{"material": "amorphous Sn₀.₈Ga₀.₂O₁.₉ on GaN", "family": "amorphous insulators on GaN and silicon carbide", "design": {"channel": "GaN", "host": "Sn", "guest": "Ga", "share": 0.2, "nitrogen": 0}, "what": "one cell of amorphous Sn₀.₈Ga₀.₂O₁.₉", "formula": "Ga8Sn32O76", "method": "Quenched from the melt with the learned potential PET-MAD, which also gave the vibrations, and relaxed with its cell in r²SCAN (our DFT code). The gap with vibrations is from one snapshot, so its difference from the gap at rest is noisy. A gap is at Γ. It passes over one filled level for every 20 anions, and up to as many empty ones that are spread over fewer than ten atoms. The optical permittivity is from r²SCAN in VASP.", "check_against_measurements": {"summary": "Barriers for holes were compared with 18 photoemission values from three groups, mostly of simple oxides on GaN. A change of insulator within one group's values was 0.63 eV off, against 1.03 eV for predicting no change, but among the metal oxides alone it was hardly better than predicting no change. Barriers for electrons failed the same check (1.6 eV off, no better than no change), and oxynitrides, the interface's own dipole and the other properties are unchecked.", "properties": {"barrier for holes": {"bar": "missed, with an error in a change of 0.63 eV, where 0.5 was allowed and predicting no change gives 1.03", "least_change_taken_as_resolved": "0.65 eV"}}, "failed": {"barrier for electrons": "an error in a change of 1.63 eV, against a bar of 0.50 and 1.60 for predicting no change"}}, "caveats": ["The hybrid's gaps of these glasses can miss those of real films by about 2 eV either way. Silica's is 9.9 eV against a measured 8.9 (Afanas'ev and Stesmans, 2000), and MgO's barriers on GaN are 2.3 eV for holes and 0.1 for electrons, against a measured 1.2 and 2.8 (Supardan and colleagues, 2019)."], "caution": "Some of these results are doubtful; see the notes after them.", "quench_ps": 13.8, "partly_crystallised": false, "density_g_cm3": 5.684, "optical_permittivity_zz": 3.88, "gap_ev": {"r2scan": 1.502, "hse06": 2.54, "dielectric_dependent_pbe0": 3.343, "dielectric_dependent_pbe0_with_vibrations": 3.034}, "cations": {"Ga": {"anions_around": 4.625, "median_bond_angstrom": 1.894}, "Sn": {"anions_around": 5.531, "median_bond_angstrom": 2.054}}, "largest_force_left_ev_angstrom": 0.044, "structure_from_learned_potential": {"lattice_angstrom": [[11.842, 0.0, 0.0], [0.0, 11.842, 0.0], [0.0, 0.0, 11.842]], "sites_fractional": [["O", 0.6748, 0.9331, 0.3142], ["O", 0.0441, 0.0487, 0.6939], ["O", 0.6906, 0.6796, 0.9146], ["O", 0.2423, 0.9075, 0.0989], ["Sn", 0.3538, 0.039, 0.0507], ["O", 0.029, 0.9403, 0.418], ["O", 0.3822, 0.3736, 0.8378], ["Sn", 0.132, 0.5727, 0.8703], ["Sn", 0.8518, 0.9281, 0.3933], ["Sn", 0.8693, 0.431, 0.7382], ["O", 0.5258, 0.5103, 0.9442], ["Ga", 0.8317, 0.7311, 0.9559], ["Sn", 0.8856, 0.6714, 0.2581], ["O", 0.2747, 0.6775, 0.8434], ["Sn", 0.0894, 0.7774, 0.3953], ["O", 0.5137, 0.0001, 0.0882], ["Sn", 0.3294, 0.809, 0.219], ["Sn", 0.1622, 0.2926, 0.4287], ["Sn", 0.8913, 0.2089, 0.4432], ["Sn", 0.1073, 0.0444, 0.5347], ["O", 0.3992, 0.3822, 0.1222], ["O", 0.5832, 0.6716, 0.4786], ["O", 0.1743, 0.452, 0.7535], ["O", 0.8521, 0.8396, 0.2378], ["Sn", 0.9336, 0.6816, 0.6014], ["Sn", 0.8735, 0.47, 0.0295], ["O", 0.4563, 0.5295, 0.3718], ["O", 0.5278, 0.5691, 0.1514], ["O", 0.728, 0.5993, 0.2998], ["O", 0.478, 0.7917, 0.3014], ["O", 0.7633, 0.8998, 0.5241], ["Ga", 0.39, 0.698, 0.7428], ["O", 0.3798, 0.7466, 0.064], ["O", 0.5284, 0.1359, 0.2765], ["O", 0.8627, 0.0853, 0.3378], ["O", 0.5231, 0.6108, 0.713], ["Sn", 0.5346, 0.6765, 0.0116], ["Sn", 0.3866, 0.9718, 0.5832], ["O", 0.9147, 0.7438, 0.4185], ["O", 0.3626, 0.9437, 0.9083], ["O", 0.3739, 0.1779, 0.9457], ["O", 0.5714, 0.2762, 0.8041], ["O", 0.8546, 0.6344, 0.0833], ["O", 0.6225, 0.3805, 0.2389], ["O", 0.3972, 0.8462, 0.6985], ["Sn", 0.005, 0.8885, 0.7733], ["O", 0.2953, 0.621, 0.224], ["O", 0.9479, 0.4996, 0.8788], ["O", 0.1291, 0.8994, 0.8779], ["O", 0.0831, 0.6493, 0.7245], ["O", 0.5241, 0.8961, 0.5113], ["O", 0.9985, 0.2948, 0.7423], ["Sn", 0.9014, 0.1544, 0.7304], ["Sn", 0.351, 0.1428, 0.3095], ["O", 0.6293, 0.8216, 0.7186], ["O", 0.8407, 0.1265, 0.5786], ["Sn", 0.1687, 0.5496, 0.6114], ["O", 0.9418, 0.5106, 0.6128], ["O", 0.8061, 0.8739, 0.0134], ["O", 0.619, 0.0237, 0.8742], ["O", 0.3732, 0.9731, 0.2698], ["Ga", 0.1524, 0.2941, 0.7749], ["Sn", 0.5202, 0.9696, 0.3575], ["O", 0.3226, 0.3091, 0.3515], ["Ga", 0.6787, 0.6692, 0.7562], ["O", 0.0865, 0.6501, 0.5039], ["O", 0.047, 0.2064, 0.5288], ["O", 0.3295, 0.6179, 0.6094], ["O", 0.0276, 0.4788, 0.096], ["O", 0.157, 0.2795, 0.9284], ["O", 0.2439, 0.8091, 0.3612], ["O", 0.8237, 0.1759, 0.9187], ["O", 0.2285, 0.4976, 0.9985], ["O", 0.2955, 0.1623, 0.1507], ["Sn", 0.768, 0.4265, 0.3021], ["Sn", 0.1545, 0.5876, 0.1352], ["Sn", 0.7104, 0.8951, 0.1554], ["Sn", 0.409, 0.208, 0.7817], ["O", 0.2267, 0.9388, 0.5702], ["O", 0.6287, 0.7529, 0.137], ["Ga", 0.5891, 0.1295, 0.1323], ["Sn", 0.2988, 0.3366, 0.9883], ["O", 0.8727, 0.9971, 0.8048], ["Ga", 0.7006, 0.2684, 0.896], ["O", 0.1701, 0.4457, 0.2466], ["Sn", 0.5412, 0.4443, 0.7802], ["O", 0.787, 0.3374, 0.4377], ["O", 0.9222, 0.5138, 0.3149], ["O", 0.5958, 0.2484, 0.0327], ["Ga", 0.653, 0.8039, 0.5629], ["Sn", 0.4768, 0.5544, 0.5437], ["O", 0.0572, 0.6949, 0.2406], ["Sn", 0.3405, 0.458, 0.2683], ["O", 0.1213, 0.6903, 0.0017], ["O", 0.7259, 0.41, 0.9767], ["O", 0.4575, 0.0593, 0.7126], ["O", 0.2618, 0.2127, 0.6988], ["O", 0.7291, 0.0563, 0.1062], ["O", 0.2058, 0.1296, 0.407], ["O", 0.992, 0.8363, 0.6172], ["Sn", 0.5673, 0.6522, 0.2982], ["O", 0.7657, 0.6857, 0.6235], ["O", 0.4831, 0.7553, 0.8739], ["O", 0.4263, 0.0821, 0.4581], ["Sn", 0.5111, 0.914, 0.8124], ["Sn", 0.2516, 0.8123, 0.9508], ["Ga", 0.0095, 0.4057, 0.235], ["O", 0.0189, 0.2907, 0.3358], ["O", 0.7095, 0.5049, 0.7571], ["O", 0.4977, 0.4091, 0.6181], ["Sn", 0.7703, 0.02, 0.9372], ["O", 0.783, 0.2901, 0.7498], ["O", 0.8596, 0.3659, 0.1672], ["O", 0.2061, 0.4319, 0.5023], ["O", 0.9111, 0.7538, 0.8293], ["Sn", 0.5724, 0.4115, 0.0825]]}, "structure_after_r2scan": {"lattice_angstrom": [[11.857, -0.238, 0.04], [-0.238, 11.737, -0.333], [0.04, -0.333, 11.713]], "sites_fractional": [["O", 0.6858, 0.9349, 0.3274], ["O", 0.0397, 0.0591, 0.704], ["O", 0.6914, 0.6849, 0.918], ["O", 0.2392, 0.9049, 0.1067], ["Sn", 0.3422, 0.0431, 0.0481], ["O", 0.04, 0.955, 0.4407], ["O", 0.369, 0.371, 0.8207], ["Sn", 0.1235, 0.5673, 0.8674], ["Sn", 0.8666, 0.9345, 0.4155], ["Sn", 0.8577, 0.4231, 0.7323], ["O", 0.5209, 0.5092, 0.9395], ["Ga", 0.8373, 0.7315, 0.959], ["Sn", 0.8962, 0.6728, 0.266], ["O", 0.2683, 0.6763, 0.8416], ["Sn", 0.0966, 0.7912, 0.425], ["O", 0.5006, 0.0092, 0.0695], ["Sn", 0.3306, 0.8085, 0.2251], ["Sn", 0.1669, 0.294, 0.4107], ["Sn", 0.9009, 0.2096, 0.434], ["Sn", 0.1302, 0.072, 0.5575], ["O", 0.3943, 0.3862, 0.1123], ["O", 0.5872, 0.673, 0.4828], ["O", 0.168, 0.4468, 0.7419], ["O", 0.868, 0.8417, 0.2508], ["Sn", 0.9345, 0.6725, 0.6083], ["Sn", 0.8694, 0.4686, 0.0275], ["O", 0.4576, 0.5332, 0.3675], ["O", 0.5341, 0.5749, 0.1488], ["O", 0.7333, 0.6017, 0.3006], ["O", 0.4801, 0.7907, 0.3075], ["O", 0.7728, 0.9023, 0.5424], ["Ga", 0.3924, 0.6934, 0.7494], ["O", 0.3788, 0.7467, 0.0667], ["O", 0.5396, 0.1365, 0.2824], ["O", 0.876, 0.0753, 0.3301], ["O", 0.5235, 0.6074, 0.7145], ["Sn", 0.536, 0.6831, 0.0153], ["Sn", 0.3893, 0.9572, 0.5809], ["O", 0.9212, 0.7471, 0.4289], ["O", 0.3511, 0.9408, 0.9032], ["O", 0.3525, 0.1812, 0.9402], ["O", 0.5565, 0.2734, 0.802], ["O", 0.8577, 0.6364, 0.0845], ["O", 0.6184, 0.386, 0.234], ["O", 0.4015, 0.8371, 0.6958], ["Sn", 0.0046, 0.8945, 0.7766], ["O", 0.2948, 0.6217, 0.227], ["O", 0.9426, 0.498, 0.8751], ["O", 0.1222, 0.9019, 0.8889], ["O", 0.0786, 0.6417, 0.724], ["O", 0.5345, 0.8988, 0.5158], ["O", 0.9823, 0.2934, 0.7397], ["Sn", 0.8865, 0.1472, 0.7281], ["Sn", 0.3644, 0.1409, 0.3182], ["O", 0.6302, 0.8231, 0.7265], ["O", 0.8503, 0.1198, 0.5643], ["Sn", 0.1705, 0.5494, 0.6062], ["O", 0.929, 0.4997, 0.6053], ["O", 0.8238, 0.8817, 0.0182], ["O", 0.6238, 0.0327, 0.8689], ["O", 0.3862, 0.9711, 0.2705], ["Ga", 0.1362, 0.29, 0.7634], ["Sn", 0.5301, 0.9696, 0.3625], ["O", 0.3308, 0.3122, 0.3454], ["Ga", 0.6797, 0.6711, 0.7582], ["O", 0.0871, 0.6439, 0.5022], ["O", 0.0549, 0.2232, 0.5249], ["O", 0.3324, 0.6144, 0.6095], ["O", 0.0245, 0.4772, 0.0921], ["O", 0.1453, 0.2826, 0.9179], ["O", 0.2506, 0.8167, 0.375], ["O", 0.8176, 0.1774, 0.9139], ["O", 0.2255, 0.5032, 0.9929], ["O", 0.296, 0.1581, 0.1649], ["Sn", 0.7665, 0.4247, 0.2998], ["Sn", 0.1527, 0.5894, 0.1377], ["Sn", 0.7383, 0.9019, 0.1696], ["Sn", 0.3921, 0.2025, 0.7748], ["O", 0.2258, 0.9437, 0.5833], ["O", 0.6351, 0.7676, 0.1405], ["Ga", 0.5853, 0.1294, 0.1305], ["Sn", 0.2898, 0.3452, 0.9763], ["O", 0.8635, 0.9891, 0.7998], ["Ga", 0.6866, 0.2568, 0.8899], ["O", 0.17, 0.4365, 0.2349], ["Sn", 0.5393, 0.4403, 0.7726], ["O", 0.7889, 0.3276, 0.4259], ["O", 0.9236, 0.5113, 0.3146], ["O", 0.5901, 0.2452, 0.0297], ["Ga", 0.6579, 0.8054, 0.5704], ["Sn", 0.4773, 0.5519, 0.5408], ["O", 0.0661, 0.6975, 0.2505], ["Sn", 0.338, 0.4598, 0.2643], ["O", 0.1143, 0.6878, 0.0045], ["O", 0.7201, 0.4092, 0.9707], ["O", 0.4501, 0.0555, 0.7159], ["O", 0.2413, 0.1975, 0.6827], ["O", 0.7247, 0.0575, 0.1089], ["O", 0.2179, 0.1331, 0.4139], ["O", 0.0065, 0.8278, 0.62], ["Sn", 0.575, 0.6579, 0.3009], ["O", 0.7676, 0.6844, 0.6264], ["O", 0.4843, 0.7592, 0.8794], ["O", 0.4319, 0.0789, 0.4669], ["Sn", 0.5071, 0.9172, 0.8177], ["Sn", 0.2419, 0.8104, 0.9549], ["Ga", 0.0064, 0.4006, 0.2274], ["O", 0.022, 0.2835, 0.3212], ["O", 0.7059, 0.5017, 0.7538], ["O", 0.498, 0.4049, 0.6056], ["Sn", 0.7697, 0.0179, 0.9404], ["O", 0.767, 0.2777, 0.7407], ["O", 0.8543, 0.3607, 0.1594], ["O", 0.2129, 0.4398, 0.4844], ["O", 0.9109, 0.7525, 0.8261], ["Sn", 0.569, 0.4136, 0.076]]}, "notes_on_the_results": {"known_limit": "Against 12 measured cases on GaN and SiC, ten of this method's conduction edges were within about 0.8 eV, as often high as low. MgO's was about 3 eV too low, and that of an oxide of Al and Ti 1.5 eV too high. So a change in the barrier for electrons between insulators was no better than predicting none. "}, "run_times": ["r²SCAN and HSE06 on the channel's crystal in our DFT code (4 atoms): 11 s on 16 vCPUs (Intel Xeon).", "melt, quench and vibrations of the glass with PET-MAD, 6 runs (116 atoms): 1,945 to 2,359 s each on 4 vCPUs (AMD EPYC, Intel Xeon).", "r²SCAN relaxation of the glass in our DFT code, 6 runs (116 atoms): 123 to 520 s each on 16 vCPUs (AMD EPYC, Intel Xeon).", "levels of the glass in our DFT code, once with HSE06 and twice with dielectric-dependent PBE0, 6 runs (116 atoms): 634 to 884 s each on 16 vCPUs (Intel Xeon).", "melt and quench of the insulator on the channel with PET-MAD, 10 runs (293 atoms): 682 to 1,850 s each on 16 vCPUs (AMD EPYC, Intel Xeon).", "r²SCAN relaxation of the stack in our DFT code, 10 runs (383 atoms): 362 to 618 s each on 16 vCPUs (AMD EPYC, Intel Xeon)."]}